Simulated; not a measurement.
{"formula": "Mn2Pd3Al", "space_group": "P2/m", "property": "magnetic ground state among collinear orders", "method": {"name": "r²SCAN", "program": "dft", "known_error": "On metals of V to Ni other than oxides and halides in our tests, it told rightly whether a magnet has a net moment or is an antiferromagnet in 82 of 96, made strong magnets' net moments 14% too large on average, and gave moments to 13 of 22 that have no magnetic order. Its competing phases and elements may have used any of our builds. Put on one zero, their energies agreed within 0.13 meV per atom in nine of ten, but about one magnetic run in fifty ended in another state."}, "notes": ["The moments are spins alone, and a site's is that within a sphere whose radius is about 0.4 of its atom's shortest bond.", "Plain r²SCAN's moments in the antiferromagnetic metals that we tested were about right where the measured ones are large, but 1 to 2 μB too high where those are about 2 μB or less. Plain r²SCAN also gives moments, small or large, to many metals that have no magnetic order.", "r²SCAN's large moments on Mn made several metals' volumes over 5% too large in our tests."], "caution": "Some of these results are doubtful; see the notes after them.", "structure": {"cell": {"a": 4.537, "b": 2.869, "c": 6.788, "beta": 98.52}, "sites": [["Mn", "2m", 0.1551, 0, 0.3424], ["Pd", "1b", 0, 0.5, 0], ["Pd", "2n", 0.3559, 0.5, 0.6802], ["Al", "1d", 0.5, 0, 0]], "relaxed_in": "r²SCAN", "starting_structure": "a calculated one from the Alexandria database"}, "values": {"magnetic_order": "antiferromagnetic", "kind_of_order_is_decided_in_this_method": true, "net_moment_μB_per_formula_unit": 0.0, "site_moments_μB": {"Mn": [4.09, -4.09]}, "list_of_orders": [{"order": "spins opposed in all of the Mn–Mn pairs at 2.87 Å, all at 3.13 Å and none at 4.68 Å", "energy_meV_per_magnetic_atom": -96}, {"order": "spins opposed in all of the Mn–Mn pairs at 2.87 Å, none at 3.13 Å and all at 4.68 Å", "energy_meV_per_magnetic_atom": -92}, {"order": "spins opposed in all of the Mn–Mn pairs at 2.87 Å, none at 3.13 Å and none at 4.68 Å", "energy_meV_per_magnetic_atom": -82}, {"order": "the ground state's order (spins opposed in all of the Mn–Mn pairs at 2.87 Å, half at 3.13 Å and none at 4.68 Å)", "energy_meV_per_magnetic_atom": -74}, {"order": "parallel spins", "energy_meV_per_magnetic_atom": 0}]}, "ground_state": {"method": "r²SCAN", "program": "dft", "energy_above_hull_meV_per_atom": 16}, "notes_on_the_results": {"notes": ["By their coarse meshes of k-points, the list's energies can be several meV off.", "The crystal's relaxation began in space group Cmmm with 6 atoms in the primitive cell, and didn't keep that symmetry.", "Spins are opposed in all of the Mn–Mn pairs at 2.73 Å and in all at 2.87 Å.", "This is the lowest state found from 26 collinear starts. The list's distances and energies, per Mn, are from rougher runs with fewer k-points, on one structure from earlier in the search, far from the final one. With the two compared states relaxed and with the full k-points, this state lies 115 meV per Mn below parallel spins. The order that is lowest in the list ends 21 meV per Mn above this one. The list leaves out further states, from −71 up."]}}